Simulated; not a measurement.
{"formula": "Al4SiC4", "space_group": "P6_3mc", "property": "core-level shift in X-ray photoemission", "of": {"line": "C 1s", "reference": "graphite, in space group 194"}, "method": {"name": "r²SCAN without spin–orbit coupling, with a core electron taken out of one atom in a supercell of 162 atoms, and the valence electrons relaxed (ΔSCF). Our own script subtracts the reference crystal's result", "program": "VASP 6.6.1, with our DFT code and pydefect 0.10.1 for a charged supercell's images", "known_error": "In our tests on 31 lines of mostly covalent crystals with a gap and no oxygen or halogen, it missed the measured shifts by 0.3 eV on average, usually too high, and by about 0.9 in diamond, AlN and ZnS, while in ionic oxides most shifts were about 1 eV too high."}, "notes": ["The hole leaves the supercell charged. The screening part includes a correction of +0.17 eV for its periodic images, with the electrons' permittivity of 6.8 to 7.8 that our DFT code gives in r²SCAN.", "Counted from the valence band's top, as the known error's measurements of such crystals are too, a shift tells as much of that top as of the atom's charge. Counted from the Fermi level, as most spectra are, the line would lie higher by up to that top's real distance from the conduction band. The top is r²SCAN's, whose error differs between kinds of state, so a small shift between two crystals with unlike tops may be the functional's.", "The sites of C are numbered as the structure lists them, and a value without a site is the mean over its atoms.", "A positive shift is a higher binding energy than the reference's. The initial-state part is from the level's depth in the ground state, and the screening part is positive where the hole is screened less well than in the reference. Satellites, vibrations and surfaces are left out.", "The level's depth is from the crystal's own cell, and the screening part from two runs of the supercell with the same settings, with the hole and without. There the hole's atom is a species of its own, and the others may have softer PAW files.", "The reference was calculated at its measured structure.", "The remaining notes are on the crystal's structure and ground state.", "The gap in r²SCAN is typically 20 to 30% too narrow, by our tests."], "caution": "The crystal's structure or ground state is in some doubt; see the notes after the results.", "values": {"binding_energy_from_the_valence_band_top_eV": 281.55, "binding_energy_shift_eV": -2.85, "initial_state_part_eV": -2.45, "screening_part_eV": -0.4, "binding_energy_from_the_valence_band_top_by_site_eV": {"C1": 280.75, "C2": 282.63, "C3": 282.12, "C4": 280.71}, "binding_energy_shift_by_site_eV": {"C1": -3.65, "C2": -1.77, "C3": -2.28, "C4": -3.69}, "initial_state_part_by_site_eV": {"C1": -3.44, "C2": -1.19, "C3": -1.79, "C4": -3.38}, "screening_part_by_site_eV": {"C1": -0.21, "C2": -0.58, "C3": -0.49, "C4": -0.31}, "counted_from": "the valence band's top", "reference_counted_from": "the Fermi level"}, "structure": {"cell": {"a": 3.276, "c": 21.689}, "sites": [["Al", "2a", 0, 0, 0], ["Al", "2b", "1/3", "2/3", 0.0849], ["Al", "2b", "1/3", "2/3", 0.3035], ["Al", "2b", "1/3", "2/3", 0.8956], ["Si", "2a", 0, 0, 0.1858], ["C", "2a", 0, 0, 0.1], ["C", "2a", 0, 0, 0.3488], ["C", "2b", "1/3", "2/3", 0.2132], ["C", "2b", "1/3", "2/3", 0.9836]], "relaxed_in": "r²SCAN", "starting_structure": "a measured one from the Crystallography Open Database"}, "ground_state": {"method": "r²SCAN", "program": "our DFT code", "energy_above_hull_meV_per_atom": 51, "magnetic_order": "none"}, "notes_on_the_results": {"notes": ["The remaining notes are on the crystal's structure and ground state.", "Learned potentials relaxed some other structures of this formula and put them higher, and DFT didn't calculate them, so one may still be lower."]}, "run_times": {"this_property": ["Our DFT code, r²SCAN DFPT permittivity and Born charges with their ground state (18 atoms, 162 k-points, 162-point k-mesh for the density and further k-points of its own for the field's response): 13 s on 16 vCPUs (AMD EPYC).", "pydefect, image-charge correction: 2 s on 4 vCPUs (Intel Xeon).", "Its runs, timed or not, include those on its reference."]}}